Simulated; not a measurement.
{"formula": "Sr2InSn", "space_group": "P4/mmm", "property": "plasma frequency and Fermi velocity", "method": {"name": "r²SCAN", "program": "The DFT code and BoltzTraP2 26.3.1", "known_error": "In our tests on 28 metals, its plasma frequencies missed the measured ones by 13% in the median and were mostly too high, most of all in the magnets Fe and FeSn, at 1.7 and 2.6 times the measured."}, "notes": ["BoltzTraP2 interpolated the bands from 164 irreducible k-points. The sums over the Fermi surface are at 300 K, without spin–orbit coupling. The plasma frequency is Drude's, unscreened. All electrons are taken to have one mean free path λ, which isn't calculated. Correlations that make electrons heavier are left out."], "structure": {"cell": {"a": 5.722, "c": 4.058}, "sites": [["Sr", "2e", 0, 0.5, 0.5], ["In", "1a", 0, 0, 0], ["Sn", "1c", 0.5, 0.5, 0]], "relaxed_in": "r²SCAN", "starting_structure": "a calculated one from the Alexandria database"}, "values": {"plasma_frequency_eV": 4.91, "rms_fermi_velocity_1e5_m_per_s": 8.3, "resistivity_times_mean_free_path_1e-16_ohm_m2": 17.7, "lowest_plasma_frequency_eV": 4.58, "highest_plasma_frequency_eV": 5.53, "resistivity_times_mean_free_path_along_best_axis_1e-16_ohm_m2": 14.6, "resistivity_times_mean_free_path_along_worst_axis_1e-16_ohm_m2": 19.9}, "ground_state": {"method": "r²SCAN", "program": "dft", "energy_above_hull_meV_per_atom": 115, "magnetic_order": "none"}, "notes_on_the_results": {"notes": ["The plasma frequency is 4.58 eV in the ab plane and 5.53 along c, with a root mean square of 4.91. On their own k-mesh, these sums have 0.45 states per eV and atom at the Fermi level.", "The resistivity times λ is 19.9 × 10⁻¹⁶ Ω m² in the ab plane and 14.6 along c, with a harmonic mean of 17.7.", "The remaining notes are on the crystal's structure and ground state.", "Another structure of this formula, one from Alexandria in space group P2_1/m, lies 105 meV per atom below the crystal."]}, "run_times": {"this_property": ["r²SCAN single point with band energies, 3 runs (4 atoms, 320 k-points): from 7 s (bands at 69 k-points) to 28 s (bands at 320 k-points) on 4 vCPUs (Intel Xeon), summing to 61 s.", "BoltzTraP2, band interpolation and Boltzmann transport, 2 runs (4 atoms, 4 bands): 9 s (164 irreducible k-points) and 10 s (69 irreducible k-points) on 4 vCPUs (Intel Xeon).", "Together these used 5.3 vCPU-minutes."]}}